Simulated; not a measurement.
{"film": "amorphous In–Ga–Zn oxide (In:Ga:Zn = 4:2:3)", "defect": "one F in place of an O", "series": "F atoms in place of O in amorphous In–Ga–Zn oxide (In:Ga:Zn = 4:2:3), from site to site", "method": "Plane-wave PAW DFT in our DFT code, at the one k-point (¼, ¼, ¼) and at the film's own fixed lattice. r²SCAN found the structures, with the middle of a smooth cutoff at 330 eV in the searches and then at 540 eV. HSE06, DD-PBE0 and HISS are single points at those structures, at 510 eV. DD-PBE0 has 1/ε∞ = 0.267 of exact exchange, by the film's calculated ε∞, and HISS is a double range-separated hybrid. An even number of electrons was relaxed without spin, and then tested for a lower magnetic state in r²SCAN, but not in the hybrids. \"HSE06, relaxed\" is no single point, but has each structure converged again in HSE06. At each charge DFT relaxed starting structures about the site. Where a first round of those gave a form of the wanted sort, with an even number of electrons, a learned potential proposed more. The lowest form of that sort was taken, which needn't be the lowest in the cell. Where hops were searched, it then settled, step by step, into any lower minimum that it reaches with its charge kept, either over less than 0.2 eV or, if that minimum is no hop away, by a way no higher than its lowest hop. The film wasn't annealed about it. At +1 it's the ion F⁻ at the chosen O's site, or within 2.5 Å of it. At −1, r²SCAN searched for a form that traps two further electrons on metals, of which one lies within 4.2 Å of that site or of the ion. Where there is none, or the level (+1/−1) lies over the conduction edge, it's a shallow donor as far as this search shows, and any such trap is at most metastable. Its starts had the ion at or beside its site, so that form and level are for an ion that has had no time to diffuse away. Parting into a neutral vacancy and a distant ion is often lower, and is estimated apart, where both were calculated. That adds the vacancy's formation energy to that of the added ion that is its cell's lowest in r²SCAN, with no interaction or barrier. Charge 0 wasn't searched, since all three traps of one electron that we tested gave it to the band in a larger cell. A formation energy has the Fermi level at the same method's conduction edge, counts F from ½F₂ and O from ½O₂ at rest, and has Kumagai and Oba's correction for a charge's images. A level (q/q′) is the Fermi level at which those charges' lowest forms tie. Unless they say otherwise, levels are counted from the same method's conduction edge in the perfect cell, with its atoms at rest, so a positive one is in the band. The valence edge is that cell's highest filled level, and a level under it means that the holes would rather be in the band. Two charges' forms may lie at different places, and what is calculated from both then includes the energy of that move. The edges are from a 2×2×2 mesh through Γ. Electrons that spread over more than a quarter of the atoms are the band's, and give no value. Atoms' charges and spins, lengths and harmonic wavenumbers are r²SCAN's, the last with all but the defect's own atoms held. A free energy adds the ideal gases, those atoms' modes and an O₂'s spin states, less the chosen O's three modes for each O of the film that those atoms include or replace, and no other change in the film's vibrations or edges. To see whether the glass itself had relaxed, each of r²SCAN's forms was undone and relaxed, which can miss a gain. A form one hop away wasn't, and may include one. It's the end of a hop that was recorded, and others may end lower. In, Ga and Zn count as bonded to O, F or N within 2.65, 2.35 and 2.5 Å, and to Cl within 0.35 more. Two anions are bonded within 2.1 Å, or 2.3 with Cl. A metal's count of O leaves out an added O₂. Its bond to O is broken or made if it passes that length by 0.15 Å on both sides. Coordinates are in Å from the middle of the defect's anions, or from the O that has most of a lone hole, as are a form's distances to the chosen site and to other forms. The film's change leaves out any atom that is added or taken out, with its bonds.", "film's_making": "The film is modelled by 6 cubic, periodic and stoichiometric cells of 168 atoms, with no surface and no hydrogen of their own. A learned potential cooled each from a melt, at 10 K/ps from 1,900 to 700 K, at no pressure. 2 more of this film's cells were dropped for beginning to crystallise. r²SCAN relaxed the cells to zero pressure, though a cube keeps a shear stress of about 1 GPa, and aged them: it put a vacancy (neutral, and +2) or a proton at each O, or a hydride beside each metal atom, relaxed, undid that and relaxed again, and kept any form that was over 0.04 eV lower with no O–O or metal–metal bond. A wider search can still find lower ones. A sputtered or ALD film isn't made so, and its structure may differ.", "known_errors": "At 30 sites of ten such defects in three compositions, r²SCAN's search was repeated with up to twice the starts and other random shakes. Of their 55 forms, 51 kept their energy within 0.05 eV. The other four differed by 0.3 to 0.5 eV (20 to 35% of r²SCAN's mean gap), two each way, so a search can miss a lower form. The two that fell were among the five traps beside F or Cl, so the level (+1/−1) may well be too high, there by 0.15 eV. In cells four times as large, relaxed again in r²SCAN at the lower cutoff and with no new search, 55 formation energies moved by 0.13 eV, and 39 levels by 0.12 (root mean squares; both about 9% of that gap). Those of charged added O, of two holes and of two trapped electrons moved by up to 0.5. At the same structures, 16 r²SCAN levels differed in VASP by 0.04 eV, and 47 formation energies by 0.08 (root mean squares; 3 and 6% of that gap). From each method's conduction edge, 27 two-electron levels of added O, and of N, F or Cl in an O's place, lay on average 0.60 eV higher in r²SCAN than in the RPA with G₀W₀'s edge, and 0.42 higher in HSE06 (20 and 14% of G₀W₀'s gap). DD-PBE0's and HISS's differed from the RPA's by 2 and 4% of it (root mean squares).", "lab_check": "No energy or level of this defect in an amorphous film was compared with a measurement, so those and their trends with composition are unchecked. In crystals, the enthalpies of making ZnF₂ and GaF₃ from their metals' oxides and F₂, with O₂ given off, were compared with measured ones, at 298 K and with r²SCAN's harmonic modes. HSE06's were 2.5% off (0.05 eV for each F; a root mean square), within our bar of 0.2 eV, r²SCAN's and DD-PBE0's 3%, and HISS's 6%. In crystalline In₂O₃ and ZnO, r²SCAN's search found no form that traps further electrons. That agrees with measured films of In₂O₃ and (Mg,Zn)O, in which F is a shallow donor, though most of their F gives no carrier. HSE06's gap of amorphous InGaZnO₄ is 21% under measured ones, and DD-PBE0's and HISS's are 8 to 9% over.", "cell": {"atoms": "In32 Ga16 Zn24 O96", "side_Å": 12.93, "film's_density_g/cm³": 6.04}, "site": "cell 2, site 113 (In3), an O that was chosen at random, apart from its cell's others", "that_O_in_the_perfect_film": {"its_metals_(and_how_many_O_each_has)": "In at 2.05 Å (5 O), In at 2.10 Å (5 O), In at 2.11 Å (6 O)", "Bader_charge_e": -1.29, "electron's_potential_energy_over_the_mean_at_O_eV": 0.27, "atoms_within_3.5_Å_of_it_xyz": "O 0.00 0.00 0.00; In -0.29 2.00 0.35; In -0.05 -1.13 1.77; In 0.35 -0.81 -1.92; O 1.41 -2.30 -0.68; O 2.06 -0.75 1.89; O -2.27 -1.04 1.61; O -1.51 -1.76 -1.87; Ga 2.69 -1.39 0.30; Zn -2.51 -1.79 -0.17; O -2.04 2.14 -0.90; O 1.80 2.46 0.55; O 0.38 2.94 -1.55; O -1.26 0.62 -3.08; O 1.88 0.40 -2.82; O 3.35 -0.12 -0.81; In 2.54 1.91 -1.35"}, "cell's_gap_eV": {"r²SCAN": 1.25, "HSE06": 2.36, "DD-PBE0": 3.23, "HISS": 3.31, "HSE06, relaxed": 2.39}, "calculated_static_permittivity_in_the_correction": 13.1, "charges": [{"charge": "+1", "starting_structures": "23", "it_is": "a fluoride ion", "its_anions": [{"atom": "F", "its_metals_(and_how_many_O_each_has)": "In at 2.16 Å (4 O), In at 2.26 Å (5 O), In at 2.28 Å (4 O)", "Bader_charge_e": -0.8}], "from_the_chosen_site_Å": 0.11, "film's_change": {"furthest_move": "O by 0.23 Å"}, "atoms_within_3.5_Å_xyz": "F 0.00 0.00 0.00; In -0.28 2.10 0.39; In 0.34 -0.94 -2.03; In -0.04 -1.32 1.86; O 1.25 -2.29 -0.56; O -2.17 -1.01 1.53; O 2.00 -0.79 1.87; O -1.98 1.97 -0.86; O 1.81 2.23 0.57; O -1.49 -1.85 -1.84; Ga 2.69 -1.48 0.31; Zn -2.54 -1.89 -0.17; O 0.40 2.89 -1.53; O -1.26 0.52 -3.07; O 1.85 0.30 -2.79; In 2.56 1.81 -1.35; O 3.35 -0.24 -0.82", "its_own_atoms'_wavenumbers_cm⁻¹": [386, 265, 197], "formation_energy_eV": {"r²SCAN": -1.32, "HSE06": -1.1, "DD-PBE0": -0.74, "HISS": -0.75, "HSE06, relaxed": -1.07}, "of_which_the_images'_correction_in_r²SCAN_eV": 0.12, "to_add_for_a_free_energy_eV": {"against": "1 bar of F₂ and 0.2 bar of O₂", "100 °C": -0.06, "250 °C": -0.09, "400 °C": -0.11}}, {"charge": "−1", "starting_structures": "50, of which 38 shared their charge with a band, or had no bond to hold it", "it_is": "a fluoride ion, with two electrons trapped near it", "its_anions": [{"atom": "F", "its_metals_(and_how_many_O_each_has)": "In at 2.07 Å (5 O), In at 2.21 Å (3 O), In at 2.26 Å (6 O)", "Bader_charge_e": -0.81}], "trapped_electrons": {"of_the_highest_filled_level": "In with 3 O has 19% (and gains 0.53 e), In with 4 O has 17% (and gains 0.52 e)", "closest_of_those_metals": "In–In at 2.76 Å, against 3.44 in the perfect film"}, "from_the_chosen_site_Å": 1.19, "film's_change": {"furthest_move": "In by 0.71 Å", "move_over_0.5_Å": "2 In and 2 O", "bonds_broken": "1 In–O and 1 Ga–O", "bonds_made": "1 In–O"}, "atoms_within_3.5_Å_xyz": "F 0.00 0.00 0.00; In -0.24 -1.49 -1.41; In -0.96 0.96 1.75; In 1.75 1.29 -0.62; O 1.36 -0.35 -2.27; O 0.94 2.17 1.25; O -0.15 2.42 -1.19; O 2.67 -0.67 -0.05; O 0.61 -2.75 0.16; O -2.57 1.27 0.21; Ga -1.81 1.75 -1.43; O -1.89 0.08 -2.31; Ga 2.00 -1.94 1.07; In -0.73 -1.62 2.74; O -2.13 -2.27 -1.01; O 1.43 -1.29 2.67", "its_own_atoms'_wavenumbers_cm⁻¹": [472, 302, 182], "trapped_electrons'_Kohn–Sham_level_from_the_conduction_edge_eV": {"r²SCAN": -0.15, "HSE06": -0.7, "DD-PBE0": -1.47, "HISS": -1.19, "HSE06, relaxed": -0.81}, "formation_energy_eV": {"r²SCAN": 0.43, "HSE06": 0.27, "DD-PBE0": -0.09, "HISS": -0.02, "HSE06, relaxed": 0.23}, "of_which_the_images'_correction_in_r²SCAN_eV": 0.08, "to_add_for_a_free_energy_eV": {"against": "1 bar of F₂ and 0.2 bar of O₂", "100 °C": -0.05}}], "between_the_charges'_forms_in_r²SCAN_Å": {"+1 and −1": 1.1}, "levels_from_the_conduction_edge_eV": {"(+1/−1)": {"r²SCAN": 0.88, "HSE06": 0.69, "DD-PBE0": 0.33, "HISS": 0.36, "HSE06, relaxed": 0.65}}, "stablest_of_these_charges_at_the_conduction_edge,_before_any_hop": {"r²SCAN": "+1", "HSE06": "+1", "DD-PBE0": "+1", "HISS": "+1", "HSE06, relaxed": "+1"}, "those_methods_agree_on_it": true, "formation_energy_of_this_site's_bare_vacancy,_before_any_settling_elsewhere,_by_charge_eV": {"+2": {"r²SCAN": 3.24, "HSE06": 3.52, "DD-PBE0": 4.31, "HISS": 4.81, "HSE06, relaxed": 3.58}, "0": {"r²SCAN": 3.29, "HSE06": 3.08, "DD-PBE0": 3.13, "HISS": 3.49, "HSE06, relaxed": 3.07}}, "energy_of_filling_it_from_½F₂,_with_electrons_at_the_conduction_edge_eV": {"from charge 0 to +1": {"r²SCAN": -4.62, "HSE06": -4.19, "DD-PBE0": -3.87, "HISS": -4.24, "HSE06, relaxed": -4.14}, "from charge +2 to +1": {"r²SCAN": -4.56, "HSE06": -4.62, "DD-PBE0": -5.05, "HISS": -5.56, "HSE06, relaxed": -4.65}}, "if_it_parts_into_that_vacancy_and_a_distant_ion": {"added_ions_compared_in_this_cell": 2, "formation_energy_of_the_lowest_at_−1_eV": {"r²SCAN": -3.22, "HSE06": -3.15, "DD-PBE0": -3.54, "HISS": -3.75, "HSE06, relaxed": -3.17}, "its_sum_with_the_neutral_vacancy's_eV": {"r²SCAN": 0.07, "HSE06": -0.06, "DD-PBE0": -0.42, "HISS": -0.26, "HSE06, relaxed": -0.1}, "that_sum_over_the_searched_form_at_−1_eV": {"r²SCAN": -0.36, "HSE06": -0.34, "DD-PBE0": -0.33, "HISS": -0.24, "HSE06, relaxed": -0.33}, "level_(+1/−1)_with_that_sum,_from_the_conduction_edge_eV": {"r²SCAN": 0.7, "HSE06": 0.52, "DD-PBE0": 0.16, "HISS": 0.24, "HSE06, relaxed": 0.48}}, "notes": ["At charge −1, in r²SCAN, the highest filled level lies over the conduction edge or within 0.3 eV of it, so in a larger cell the band may take its electrons.", "In r²SCAN, HSE06, DD-PBE0, HISS and relaxed HSE06 it's a shallow donor here, unless the ion can leave its site behind, and this form at −1 is at most metastable."], "note_on_the_runs": "A run of rough relaxations has up to four, with the time of all and the steps of the longest.", "run_times": ["rough r²SCAN relaxations of a search, in our DFT code, 30 runs (168 atoms): 72 to 2,519 s each on 4 vCPUs (AMD EPYC, Intel Xeon).", "relaxations with a learned potential, and not DFT (168 atoms): 6 s on one shared H100.", "r²SCAN relaxation and single point, in our DFT code, 3 runs (168 atoms): 189 to 625 s each on 8 vCPUs (AMD EPYC, Intel Xeon).", "single points in HSE06, DD-PBE0, HISS, with the search for lower states, in our DFT code, 2 runs (168 atoms): 51 to 52 s each on one H100.", "HSE06 relaxation and single point, in our DFT code, 2 runs (168 atoms): 24 to 32 s each on one H100.", "r²SCAN force constants by finite differences, in our DFT code, 3 runs (168 atoms): 164 to 356 s each on 8 vCPUs (AMD EPYC, Intel Xeon).", "the molecule F₂ in each method, with its modes, in our DFT code (2 atoms): 270 s on 8 vCPUs (AMD EPYC).", "the molecule O₂ in each method, in our DFT code (2 atoms): 291 s on 8 vCPUs (AMD EPYC).", "rough r²SCAN relaxations of a search, in our DFT code (168 atoms): 41 s on 8 vCPUs (AMD EPYC).", "single points in HSE06, DD-PBE0, HISS, with the search for lower states, in our DFT code (168 atoms): 38 s on one H200.", "HSE06 relaxation and single point, in our DFT code (168 atoms): 31 s on one H200.", "single points in r²SCAN, HSE06, DD-PBE0, HISS, with the search for lower states, in our DFT code (168 atoms): 125 s on one H200.", "single points in HSE06, with the search for lower states, in our DFT code (168 atoms): 36 s on one H200."]}